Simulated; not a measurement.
{"formula": "K2ZnSn2Se6", "space_group": "P4/ncc", "property": "a calculation that gave no result", "of": "relaxed structure and ground state", "method": {"name": "r²SCAN", "program": "ABINIT 10.8.3", "in_general": "The crystal is relaxed with density functional theory in ABINIT, a plane-wave PAW code, using r²SCAN, a meta-GGA functional, with spin. DFT starts from a learned potential's guess (PET-MAD or PET-OMat) where that lies near the starting structure, and from the starting structure too where the guess goes far. A few collinear magnetic orders are tried wherever a moment survives, and the relaxation keeps the starting symmetry unless such an order lowers it. All this is at 0 K, for perfectly ordered crystals, without zero-point energy, spin–orbit coupling, a Hubbard U or long-range dispersion forces. ABINIT's PAW files are the JTH set, which was made with PBE."}, "notes": ["Its times may leave out other runs that it had begun."], "structure": {"relaxed_in": null, "starting_structure": "a measured one from the Crystallography Open Database", "before_relaxation": {"space_group": "P4/ncc", "origin_choice": 2, "cell": {"a": 8.151, "c": 19.57}, "sites": [["K", "4c", 0.25, 0.25, 0.0252], ["K", "4c", 0.25, 0.25, 0.3234], ["Zn", "4b", 0.75, 0.25, 0], ["Sn", "8e", 0.75, 0.25, 0.1617], ["Se", "8f", 0.0853, 0.9147, 0.25], ["Se", "16g", 0.0711, 0.5924, 0.0815]]}}, "notes_on_the_results": {"notes": ["Our own script stopped ABINIT's run of band energies, because its log had been silent for 30 minutes. But ABINIT logs only the first k-point of such a run, so it was probably still working. That is listed as an error, though the stop was ours."]}, "run_times": {"this_calculation": ["The learned potential PET-MAD, first guess at the structure, which DFT may not use (44 atoms): 12 s on 4 vCPUs (Intel Xeon).", "ABINIT, r²SCAN single point, 2 runs (44 atoms): 17 min (16 k-points) and 21 min (9 k-points, spin-polarised, light settings) on 16 vCPUs (AMD EPYC).", "The learned potential PET-OMat, finite-difference Hessian to precondition DFT's relaxation (44 atoms): 9 s on 4 vCPUs (AMD EPYC).", "ABINIT, r²SCAN relaxation (44 atoms, 9 k-points, 3 steps): 42 min on 16 vCPUs (AMD EPYC).", "ABINIT, r²SCAN single point with band energies, unfinished, 2 runs (44 atoms): 50 min (8 k-points) and 52 min (16 k-points) on 16 vCPUs (AMD EPYC).", "Together these used 48 vCPU-hours."]}}